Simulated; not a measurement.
{"series": "Guests making the same hops into vacancies of amorphous Ru₇₂B₂₈: hop 3, between sites of Ru", "what_changes": "the guest", "about": "These values are gathered from the members' own records, and the series may have further members that aren't given here. A pair of members is compared in the methods that have both. The methods disagree on it if two put it in opposite orders, each by more than any stated margin, and it's otherwise too close to tell if one is within that margin. Signs are counted likewise. A percentage is null where the mean size is within the margin. Agreement between methods doesn't show that they're right.", "quantities": [{"quantity": "the energy of putting the guest on that site, against both elements, in eV", "methods_and_checks": ["Plane-wave PAW DFT, on paths that a learned potential proposed, in cells of 100 to 120 atoms that learned potentials quenched. The other methods are single points on them, and PBEsol's and RPBE's are scaled to their own volumes. This missed its check. In 16 cases in Pd–Cu–Si and Fe–Ni–B glasses, changes between guests in the main method's mean activation over the host's own atom were set against those in measured activation energies of diffusion (as tabulated by Faupel et al., Rev. Mod. Phys., 2003). They were off by a mean of 0.92 eV, or 105% of their measured size, and 20 of the 45 over 0.3 eV had the right sign. No barrier, binding, substitution energy or vacancy's energy was checked by itself. Sites differ, and one guest's barriers in one host scatter by a median 60% of their mean."], "members": [{"member": "Be", "r²SCAN": -0.86, "PBEsol": -0.82, "RPBE": -0.84}, {"member": "B", "r²SCAN": 0.08, "PBEsol": 0.15, "RPBE": 0.08}, {"member": "Na", "r²SCAN": 1.76, "PBEsol": 2.07, "RPBE": 1.98}, {"member": "Mg", "r²SCAN": -0.35, "PBEsol": -0.18, "RPBE": -0.25}, {"member": "Al", "r²SCAN": -1.55, "PBEsol": -1.42, "RPBE": -1.42}, {"member": "Si", "r²SCAN": -1.3, "PBEsol": -1.41, "RPBE": -1.21}, {"member": "P", "r²SCAN": -0.69, "PBEsol": -0.87, "RPBE": -0.59}, {"member": "K", "r²SCAN": 4.98, "PBEsol": 5.1, "RPBE": 5.22}, {"member": "Ti", "r²SCAN": -1.88, "PBEsol": -1.71, "RPBE": -1.67}, {"member": "V", "r²SCAN": -1.32, "PBEsol": -1.19, "RPBE": -1.19}, {"member": "Cr"}, {"member": "Mn"}, {"member": "Fe"}, {"member": "Co"}, {"member": "Ni"}, {"member": "Cu", "r²SCAN": -0.02, "PBEsol": -0.01, "RPBE": 0.02}, {"member": "Zn", "r²SCAN": -0.44, "PBEsol": -0.36, "RPBE": -0.3}, {"member": "Ga", "r²SCAN": -0.84, "PBEsol": -0.82, "RPBE": -0.7}, {"member": "Ge", "r²SCAN": -0.4, "PBEsol": -0.55, "RPBE": -0.36}, {"member": "Zr", "r²SCAN": -1.11, "PBEsol": -0.95, "RPBE": -0.98}, {"member": "Nb", "r²SCAN": -1.0, "PBEsol": -0.85, "RPBE": -0.9}, {"member": "Rh", "r²SCAN": -0.21, "PBEsol": -0.23, "RPBE": -0.19}, {"member": "Pd", "r²SCAN": 0.16, "PBEsol": 0.06, "RPBE": 0.16}, {"member": "Ag", "r²SCAN": 1.31, "PBEsol": 1.2, "RPBE": 1.32}, {"member": "In", "r²SCAN": 0.48, "PBEsol": 0.59, "RPBE": 0.73}, {"member": "Sn", "r²SCAN": 0.28, "PBEsol": 0.32, "RPBE": 0.41}, {"member": "Sb", "r²SCAN": 0.58, "PBEsol": 0.49, "RPBE": 0.63}, {"member": "La", "r²SCAN": 1.66, "PBEsol": 1.67, "RPBE": 1.6}, {"member": "Hf", "r²SCAN": -1.32, "PBEsol": -1.13, "RPBE": -1.12}, {"member": "Ta", "r²SCAN": -1.14, "PBEsol": -0.98, "RPBE": -1.02}, {"member": "W", "r²SCAN": -0.26, "PBEsol": -0.26, "RPBE": -0.27}, {"member": "Re", "r²SCAN": -0.1, "PBEsol": -0.08, "RPBE": -0.09}, {"member": "Ir", "r²SCAN": -0.12, "PBEsol": -0.13, "RPBE": -0.12}, {"member": "Pt", "r²SCAN": -0.13, "PBEsol": -0.16, "RPBE": -0.11}, {"member": "Au", "r²SCAN": 0.99, "PBEsol": 0.87, "RPBE": 0.96}, {"member": "Bi", "r²SCAN": 2.12, "PBEsol": 1.97, "RPBE": 2.11}]}, {"quantity": "the guest's binding to the vacancy, positive where they attract, in eV", "methods_and_checks": ["Plane-wave PAW DFT, on paths that a learned potential proposed, in cells of 100 to 120 atoms that learned potentials quenched. The other methods are single points on them, and PBEsol's and RPBE's are scaled to their own volumes. This missed its check. In 16 cases in Pd–Cu–Si and Fe–Ni–B glasses, changes between guests in the main method's mean activation over the host's own atom were set against those in measured activation energies of diffusion (as tabulated by Faupel et al., Rev. Mod. Phys., 2003). They were off by a mean of 0.92 eV, or 105% of their measured size, and 20 of the 45 over 0.3 eV had the right sign. No barrier, binding, substitution energy or vacancy's energy was checked by itself. Sites differ, and one guest's barriers in one host scatter by a median 60% of their mean."], "members": [{"member": "Be", "r²SCAN": -0.17, "PBEsol": -0.12, "RPBE": -0.17}, {"member": "B", "note": "The vacancy didn't stay open beside this guest."}, {"member": "Na", "note": "The guest's places with and without the vacancy are 1.9 Å apart, so the difference between two sites would count as binding."}, {"member": "Mg", "note": "The pair falls from its start with hardly any barrier, so that is no resting place."}, {"member": "Al", "r²SCAN": 0.22, "PBEsol": 0.27, "RPBE": 0.22}, {"member": "Si", "r²SCAN": 0.11, "PBEsol": 0.17, "RPBE": 0.12}, {"member": "P", "note": "Its record lists a doubt.", "r²SCAN": 0.45, "PBEsol": 0.33, "RPBE": 0.37}, {"member": "K", "note": "The guest's places with and without the vacancy are 1.2 Å apart, so the difference between two sites might count as binding."}, {"member": "Ti", "note": "The pair falls from its start with hardly any barrier, so that is no resting place."}, {"member": "V", "r²SCAN": 0.02, "PBEsol": 0.03, "RPBE": 0.01}, {"member": "Cr"}, {"member": "Mn"}, {"member": "Fe"}, {"member": "Co"}, {"member": "Ni"}, {"member": "Cu", "r²SCAN": 0.07, "PBEsol": 0.1, "RPBE": 0.09}, {"member": "Zn", "note": "Its record lists a doubt.", "r²SCAN": 0.24, "PBEsol": 0.27, "RPBE": 0.25}, {"member": "Ga", "note": "Its record lists a doubt.", "r²SCAN": 0.33, "PBEsol": 0.36, "RPBE": 0.33}, {"member": "Ge", "note": "Its record lists a doubt.", "r²SCAN": 0.41, "PBEsol": 0.43, "RPBE": 0.39}, {"member": "Zr", "note": "The guest's places with and without the vacancy are 2.2 Å apart, so the difference between two sites would count as binding."}, {"member": "Nb", "r²SCAN": 0.37, "PBEsol": 0.4, "RPBE": 0.32}, {"member": "Rh", "r²SCAN": 0.08, "PBEsol": 0.08, "RPBE": 0.08}, {"member": "Pd", "r²SCAN": 0.24, "PBEsol": 0.24, "RPBE": 0.23}, {"member": "Ag", "r²SCAN": 0.47, "PBEsol": 0.46, "RPBE": 0.45}, {"member": "In", "r²SCAN": 0.75, "PBEsol": 0.76, "RPBE": 0.71}, {"member": "Sn", "r²SCAN": 0.76, "PBEsol": 0.77, "RPBE": 0.72}, {"member": "Sb", "r²SCAN": 0.74, "PBEsol": 0.74, "RPBE": 0.69}, {"member": "La", "note": "The guest's places with and without the vacancy are 1.2 Å apart, so the difference between two sites might count as binding."}, {"member": "Hf", "note": "The guest's places with and without the vacancy are 2.3 Å apart, so the difference between two sites would count as binding."}, {"member": "Ta", "r²SCAN": 0.31, "PBEsol": 0.35, "RPBE": 0.28}, {"member": "W", "note": "Its record lists a doubt.", "r²SCAN": 0.1, "PBEsol": 0.12, "RPBE": 0.08}, {"member": "Re", "r²SCAN": -0.02, "PBEsol": 0.0, "RPBE": -0.02}, {"member": "Ir", "r²SCAN": 0.06, "PBEsol": 0.07, "RPBE": 0.06}, {"member": "Pt", "r²SCAN": 0.25, "PBEsol": 0.25, "RPBE": 0.23}, {"member": "Au", "r²SCAN": 0.49, "PBEsol": 0.48, "RPBE": 0.46}, {"member": "Bi", "r²SCAN": 0.96, "PBEsol": 0.97, "RPBE": 0.92}]}, {"quantity": "the hop's barrier, in eV", "methods_and_checks": ["Plane-wave PAW DFT, on paths that a learned potential proposed, in cells of 100 to 120 atoms that learned potentials quenched. The other methods are single points on them, and PBEsol's and RPBE's are scaled to their own volumes. This missed its check. In 16 cases in Pd–Cu–Si and Fe–Ni–B glasses, changes between guests in the main method's mean activation over the host's own atom were set against those in measured activation energies of diffusion (as tabulated by Faupel et al., Rev. Mod. Phys., 2003). They were off by a mean of 0.92 eV, or 105% of their measured size, and 20 of the 45 over 0.3 eV had the right sign. No barrier, binding, substitution energy or vacancy's energy was checked by itself. Sites differ, and one guest's barriers in one host scatter by a median 60% of their mean."], "members": [{"member": "Be", "r²SCAN": 0.61, "PBEsol": 0.59, "RPBE": 0.56}, {"member": "B", "note": "Beside this guest, a host atom (B) moved into the vacancy, so the guest doesn't make this hop."}, {"member": "Na", "note": "From both sites the guest relaxed to within 1 Å of one place, so it makes no hop between them."}, {"member": "Mg", "note": "The guest hardly rests at its start, as its path rises by under 0.05 eV, on the band or in the single points."}, {"member": "Al", "r²SCAN": 0.6, "PBEsol": 0.55, "RPBE": 0.55}, {"member": "Si", "r²SCAN": 1.35, "PBEsol": 1.28, "RPBE": 1.23}, {"member": "P", "note": "Its record lists a doubt.", "r²SCAN": 1.24, "PBEsol": 1.17, "RPBE": 1.15}, {"member": "K", "note": "From both sites the guest relaxed to within 1 Å of one place, so it makes no hop between them."}, {"member": "Ti", "note": "The guest hardly rests at its start, as its path rises by under 0.05 eV, on the band or in the single points."}, {"member": "V", "r²SCAN": 0.31, "PBEsol": 0.27, "RPBE": 0.27}, {"member": "Cr"}, {"member": "Mn"}, {"member": "Fe"}, {"member": "Co"}, {"member": "Ni"}, {"member": "Cu", "r²SCAN": 0.4, "PBEsol": 0.42, "RPBE": 0.37}, {"member": "Zn", "note": "Its record lists a doubt.", "r²SCAN": 0.5, "PBEsol": 0.5, "RPBE": 0.45}, {"member": "Ga", "note": "Its record lists a doubt.", "r²SCAN": 0.9, "PBEsol": 0.85, "RPBE": 0.8}, {"member": "Ge", "note": "Its record lists a doubt.", "r²SCAN": 1.37, "PBEsol": 1.28, "RPBE": 1.21}, {"member": "Zr", "note": "From both sites the guest relaxed to within 1 Å of one place, so it makes no hop between them."}, {"member": "Nb", "r²SCAN": 0.11, "PBEsol": 0.06, "RPBE": 0.1}, {"member": "Ru", "r²SCAN": 0.37, "PBEsol": 0.34, "RPBE": 0.35}, {"member": "Rh", "r²SCAN": 0.38, "PBEsol": 0.37, "RPBE": 0.36}, {"member": "Pd", "r²SCAN": 0.4, "PBEsol": 0.4, "RPBE": 0.36}, {"member": "Ag", "r²SCAN": 0.32, "PBEsol": 0.31, "RPBE": 0.26}, {"member": "In", "note": "From both sites the guest relaxed to within 1 Å of one place, so it makes no hop between them."}, {"member": "Sn", "note": "From both sites the guest relaxed to within 1 Å of one place, so it makes no hop between them."}, {"member": "Sb", "note": "From both sites the guest relaxed to within 1 Å of one place, so it makes no hop between them."}, {"member": "La", "note": "From both sites the guest relaxed to within 1 Å of one place, so it makes no hop between them."}, {"member": "Hf", "note": "From both sites the guest relaxed to within 1 Å of one place, so it makes no hop between them."}, {"member": "Ta", "r²SCAN": 0.19, "PBEsol": 0.12, "RPBE": 0.16}, {"member": "W", "note": "Its record lists a doubt.", "r²SCAN": 0.45, "PBEsol": 0.32, "RPBE": 0.43}, {"member": "Re", "r²SCAN": 0.46, "PBEsol": 0.31, "RPBE": 0.45}, {"member": "Ir", "r²SCAN": 0.43, "PBEsol": 0.49, "RPBE": 0.4}, {"member": "Pt", "r²SCAN": 0.54, "PBEsol": 0.54, "RPBE": 0.51}, {"member": "Au", "r²SCAN": 0.5, "PBEsol": 0.5, "RPBE": 0.44}, {"member": "Bi", "note": "From both sites the guest relaxed to within 1 Å of one place, so it makes no hop between them."}]}, {"quantity": "the energy of forming the vacancy beside the guest and making the hop, over that for the host's own atom, in eV", "methods_and_checks": ["Plane-wave PAW DFT, on paths that a learned potential proposed, in cells of 100 to 120 atoms that learned potentials quenched. The other methods are single points on them, and PBEsol's and RPBE's are scaled to their own volumes. This missed its check. In 16 cases in Pd–Cu–Si and Fe–Ni–B glasses, changes between guests in the main method's mean activation over the host's own atom were set against those in measured activation energies of diffusion (as tabulated by Faupel et al., Rev. Mod. Phys., 2003). They were off by a mean of 0.92 eV, or 105% of their measured size, and 20 of the 45 over 0.3 eV had the right sign. No barrier, binding, substitution energy or vacancy's energy was checked by itself. Sites differ, and one guest's barriers in one host scatter by a median 60% of their mean."], "members": [{"member": "Be", "r²SCAN": 0.41, "PBEsol": 0.37, "RPBE": 0.39}, {"member": "B", "note": "Beside this guest, a host atom (B) moved into the vacancy, so the guest doesn't make this hop."}, {"member": "Na", "note": "From both sites the guest relaxed to within 1 Å of one place, so it makes no hop between them."}, {"member": "Mg", "note": "The guest hardly rests at its start, as its path rises by under 0.05 eV, on the band or in the single points."}, {"member": "Al", "r²SCAN": 0.01, "PBEsol": -0.06, "RPBE": -0.02}, {"member": "Si", "r²SCAN": 0.87, "PBEsol": 0.76, "RPBE": 0.77}, {"member": "P", "note": "Its record lists a doubt.", "r²SCAN": 0.42, "PBEsol": 0.5, "RPBE": 0.43}, {"member": "K", "note": "From both sites the guest relaxed to within 1 Å of one place, so it makes no hop between them."}, {"member": "Ti", "note": "The guest hardly rests at its start, as its path rises by under 0.05 eV, on the band or in the single points."}, {"member": "V", "r²SCAN": -0.08, "PBEsol": -0.11, "RPBE": -0.09}, {"member": "Cr"}, {"member": "Mn"}, {"member": "Fe"}, {"member": "Co"}, {"member": "Ni"}, {"member": "Cu", "r²SCAN": -0.04, "PBEsol": -0.02, "RPBE": -0.07}, {"member": "Zn", "note": "Its record lists a doubt.", "r²SCAN": -0.1, "PBEsol": -0.11, "RPBE": -0.15}, {"member": "Ga", "note": "Its record lists a doubt.", "r²SCAN": 0.2, "PBEsol": 0.15, "RPBE": 0.13}, {"member": "Ge", "note": "Its record lists a doubt.", "r²SCAN": 0.59, "PBEsol": 0.51, "RPBE": 0.47}, {"member": "Zr", "note": "From both sites the guest relaxed to within 1 Å of one place, so it makes no hop between them."}, {"member": "Nb", "r²SCAN": -0.62, "PBEsol": -0.68, "RPBE": -0.57}, {"member": "Rh", "r²SCAN": -0.07, "PBEsol": -0.05, "RPBE": -0.06}, {"member": "Pd", "r²SCAN": -0.21, "PBEsol": -0.19, "RPBE": -0.22}, {"member": "Ag", "r²SCAN": -0.51, "PBEsol": -0.49, "RPBE": -0.53}, {"member": "In", "note": "From both sites the guest relaxed to within 1 Å of one place, so it makes no hop between them."}, {"member": "Sn", "note": "From both sites the guest relaxed to within 1 Å of one place, so it makes no hop between them."}, {"member": "Sb", "note": "From both sites the guest relaxed to within 1 Å of one place, so it makes no hop between them."}, {"member": "La", "note": "From both sites the guest relaxed to within 1 Å of one place, so it makes no hop between them."}, {"member": "Hf", "note": "From both sites the guest relaxed to within 1 Å of one place, so it makes no hop between them."}, {"member": "Ta", "r²SCAN": -0.49, "PBEsol": -0.58, "RPBE": -0.47}, {"member": "W", "note": "Its record lists a doubt.", "r²SCAN": -0.02, "PBEsol": -0.14, "RPBE": 0.01}, {"member": "Re", "r²SCAN": 0.11, "PBEsol": -0.03, "RPBE": 0.12}, {"member": "Ir", "r²SCAN": -0.01, "PBEsol": 0.08, "RPBE": -0.01}, {"member": "Pt", "r²SCAN": -0.07, "PBEsol": -0.05, "RPBE": -0.07}, {"member": "Au", "r²SCAN": -0.35, "PBEsol": -0.33, "RPBE": -0.36}, {"member": "Bi", "note": "From both sites the guest relaxed to within 1 Å of one place, so it makes no hop between them."}]}]}